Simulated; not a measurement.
{"formula": "Rb3TlCr2O8", "space_group": "P-3m1", "property": "refractive index and optical absorption", "method": {"name": "r²SCAN by independent particles, moved to HSE06's gap, without excitons, local fields, phonons or spin–orbit coupling", "program": "dft", "known_error": "In our tests on 54 crystals with direct gaps over 1.2 eV, it missed the refractive index measured below the gap by 3% on average, while Abbe numbers were about a quarter too high, and absorption near the edge was often only half the measured."}, "notes": ["The chromate ion also absorbs light below this gap, by an excitation within the ion, so the gap is no edge of absorption. The onsets and the Abbe number are then too high, and the index too low.", "The onsets share the error of HSE06's gap. We have no test on chromates, and in our tests on 35 oxides of other early transition metals with wide gaps, HSE06 lay 1.0 eV above the measured edge of absorption on average.", "Coordinates of k are in the reciprocal axes of the conventional cell.", "The remaining notes are on the crystal's structure and ground state.", "In a chromate or an alkali metal's vanadate, the gap in r²SCAN can be too wide, as four were by 15 to 23% in our tests."], "caution": "Some of these results are doubtful; see the notes after them.", "structure": {"cell": {"a": 6.145, "c": 8.122}, "sites": [["Rb", "1a", 0, 0, 0], ["Rb", "2d", "1/3", "2/3", 0.3269], ["Tl", "1b", 0, 0, 0.5], ["Cr", "2d", "1/3", "2/3", 0.7911], ["O", "2d", "1/3", "2/3", 0.9905], ["O", "6i", 0.1877, 0.8123, 0.7209]], "relaxed_in": "r²SCAN", "starting_structure": "a calculated one from the Alexandria database"}, "values": {"refractive_index_at_long_wavelengths": 1.96, "electronic_permittivity": 3.83, "refractive_index_at_589_nm": 2.04, "birefringence_at_long_wavelengths": 0.005, "birefringence_at_589_nm": 0.008, "abbe_number": 14, "onset_of_direct_absorption_at_1_per_μm_eV": 3.76, "onset_above_band_gap_eV": 0.07, "onset_of_direct_absorption_at_10_per_μm_eV": 3.76, "direct_absorption_at_589_nm_per_μm": 0, "efficiency_of_an_ideal_solar_cell_0.5_μm_thick_by_direct_absorption_percent": 0.4}, "ground_state": {"method": "r²SCAN", "program": "dft", "energy_above_hull_meV_per_atom": 26, "magnetic_order": "none"}, "notes_on_the_results": {"notes": ["Every transition is moved up by 0.86 eV, which makes the least direct gap 3.76 eV, as in HSE06. The band gap in HSE06 is 3.68 eV, and without phonons nothing is absorbed between the two.", "The transition across r²SCAN's least direct gap, at a point near k = (0.36, 0.28, 0.5), is allowed: its Kane energy 2|p|²/m is 1.03 eV, as a mean over polarisations (1.5 across c and 0.02 along c). That is summed over the 2 transitions within about 0.03 eV of the lowest.", "Up to 11 eV, the mean ε₂, smoothed by 0.1 eV, has 6 peaks, of which the lowest in energy and the most prominent are 3.1 at 3.9 eV, 6.6 at 4.6 eV, 5.1 at 5.8 eV and 5.8 at 7.8 eV.", "Spin–orbit coupling, which is left out, narrows the least direct gap by 0.10 eV, and may move the onsets by as much."]}, "run_times": {"this_property": ["HSE06 single point with band energies (14 atoms, 36 k-points, bands at 4 k-points): 62 s on 16 vCPUs (Intel Xeon).", "r²SCAN single point with independent-particle optics (14 atoms, 100 k-points, 121 bands, k·p interpolation between the k-points): 65 s on 4 vCPUs (AMD EPYC).", "r²SCAN single point with independent-particle optics (14 atoms, 100 k-points, 1 k-point for the optics, 36 empty bands): 18 s on 4 vCPUs (AMD EPYC).", "Together these used 22 vCPU-minutes."]}}